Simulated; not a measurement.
{"formula": "CuInS2", "space_group": "I-42d", "property": "point defect", "of": {"defect": "Cu on In's site"}, "method": {"name": "HSE06 supercell at one k-point, with the atoms held where r²SCAN left them after a search in PBEsol, and corrected for its size", "program": "VASP 6.6.1, with our DFT code for the band gap and the permittivities, our DFT code for the step to the valence-band top, and pydefect 0.10.1 for the correction", "known_error": "This sort of defect wasn't checked systematically, but donors' levels deeper than 0.1 eV were 0.3 eV from measured ones on average, and anion vacancies' 0.5 eV. Any check of this hybrid's levels against measurement, here or in the notes, used r²SCAN's step from the supercell's highest filled level to the valence-band top. None was repeated with the hybrid's own step, which is used here. That step is calculated in our DFT code, and is taken to be the same in VASP."}, "notes": ["Charges from +2 to −4 were calculated, in a supercell of 48 atoms whose images lie 10.4 Å apart. There, at one mean-value k-point, away from Γ, VASP relaxed 18 defect structures with PBEsol, and then, with r²SCAN, the best at each charge that the defect held. A relaxation stops, often at its first step in the second functional, once it is predicted to gain under 4 meV more in the first or 8 meV in the second, and that gain is counted. One that runs out of steps may have up to 50 meV left. The size correction (after Kumagai and Oba) uses a static permittivity of 11.0 to 11.5 by axis, from our DFT code's perturbation theory with r²SCAN. That functional gives this crystal a direct gap of only 0.36 eV, so the permittivity is a rough one, from a coarse k-mesh that avoids the points of high symmetry.", "Where Cu has a partly filled d or f shell, its levels are less sure, since its structures and spins are r²SCAN's, and a hybrid too can misplace such a shell.", "Each charge's spin was chosen in PBEsol, at a k-point that splits degenerate levels, so a higher one may be the true one. Only the nearest neighbours are listed, so longer bonds may be left out.", "The remaining notes are on the crystal's structure and ground state.", "r²SCAN puts Cu's and Ag's filled d levels too high, so such a compound's gap is typically 0.6 to 1.1 eV too narrow, and can close."], "structure": {"cell": {"a": 5.522, "c": 11.131}, "sites": [["Cu", "4a", 0, 0, 0], ["In", "4b", 0, 0, 0.5], ["S", "8d", 0.2217, 0.25, 0.125]], "relaxed_in": "r²SCAN", "starting_structure": "a measured one from the Crystallography Open Database"}, "values": {"host_band_gap_eV": 1.19, "stable_charges": [0, -1, -2], "transition_levels": [{"charges": "0/-1", "above_valence_band_eV": 0.19, "below_conduction_band_eV": 1.0}, {"charges": "-1/-2", "above_valence_band_eV": 0.87, "below_conduction_band_eV": 0.32}]}, "ground_state": {"method": "r²SCAN", "program": "our DFT code", "energy_above_hull_meV_per_atom": 0, "magnetic_order": "none"}, "notes_on_the_results": {"notes": ["VASP then ran HSE06 on five of the defect's structures and on the perfect cell, with the atoms held. Those are the states that were stable in r²SCAN or might become so, and the hybrid hasn't tested any other charge. The valence-band top is the perfect cell's highest level, moved by HSE06's own step from its k-point to the true top, and the gap of 1.2 eV is HSE06's by our DFT code. The step from the perfect cell's highest filled level to the valence-band top is 0.31 eV, by two HSE06 runs in our DFT code on r²SCAN's structures: the perfect supercell at its one k-point, and the crystal's own cell on a k-mesh. Having only one k-point shifts that level, usually downwards through the exact exchange, and counting the step from it cancels that error.", "As the Fermi level rises through the gap, the defect's charge goes from 0 to −1, then −2. (0/−1) lies 0.19 eV above the valence-band top and 1.00 eV below the conduction-band bottom. (−1/−2) lies 0.87 eV above the valence-band top and 0.32 eV below the conduction-band bottom. No positive state was found to be stable in the gap (though the crossing (+1/0) lies only 0.31 eV inside the valence band).", "At a charge of −2, it has 4 S at 2.32 Å, where In had 4 S at 2.49 Å. At a charge of −1, with one unpaired electron and 33% of the atoms' spin on one Cu, it has 4 S at 2.32 Å, where In had 4 S at 2.49 Å. At a charge of 0, with two unpaired electrons, it has 4 S at 2.31 Å, where In had 4 S at 2.49 Å."]}, "run_times": {"this_property": ["Our DFT code, r²SCAN single point (8 atoms, 75 k-points): 6 s on 4 vCPUs (AMD EPYC).", "Our DFT code, HSE06 single point (8 atoms, 5×5×5 k-mesh): 32 s on 16 vCPUs (AMD EPYC).", "Our DFT code, r²SCAN single point with band energies (8 atoms, 147 k-points, bands at 4 k-points): 9 s on 4 vCPUs (AMD EPYC).", "Our DFT code, r²SCAN DFPT permittivity and Born charges with their ground state (8 atoms, 75 k-points): 8.7 min on 4 vCPUs (AMD EPYC).", "Our DFT code, r²SCAN DFPT Γ-point phonons with their ground state (8 atoms, 75 k-points): 4.8 min on 16 vCPUs (AMD EPYC).", "pydefect, finite-size charge corrections, 26 runs: 2 to 3 s each on 4 vCPUs, summing to 54 s.", "Our DFT code, HSE06 single point of the perfect supercell for the step to the valence-band top (48 atoms, 1 k-point): 29 s on 16 vCPUs (Intel Xeon).", "Our DFT code, HSE06 single point with band edges for the step to the valence-band top (8 atoms, 125 k-points): 26 s on 16 vCPUs (Intel Xeon).", "Its runs, timed or not, include those on the perfect crystal, and the semilocal search for the defect's structures."]}}